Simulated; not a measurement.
{"formula": "Cs2PbF8", "space_group": "C2/m", "property": "refractive index and optical absorption", "method": {"name": "r²SCAN by independent particles, moved to HSE06's gap, without excitons, local fields, phonons or spin–orbit coupling", "program": "dft", "known_error": "In our tests on 54 crystals with direct gaps over 1.2 eV, it missed the refractive index measured below the gap by 3% on average, while Abbe numbers were about a quarter too high, and absorption near the edge was often only half the measured."}, "notes": ["If p, d or f levels of Pb form a band edge, spin–orbit coupling mixes them, which can brighten a weak or forbidden transition, though not one that parity forbids, and can shrink the spread between polarisations.", "The onsets rest on HSE06's gap, which is too narrow in such halides, and leave out excitons, which lower a real edge and so take back part of that error. In our tests on five, that gap lay from 1.5 eV under the measured edge of absorption to 0.3 above it.", "Coordinates of k are in the reciprocal axes of the conventional cell.", "The remaining notes are on the crystal's structure and ground state.", "The gap of a halide in r²SCAN is typically 25 to 35% too narrow, by our tests."], "caution": "Some of these results are doubtful; see the notes after them.", "structure": {"cell": {"a": 13.089, "b": 7.685, "c": 7.344, "beta": 122}, "sites": [["Cs", "4i", 0.2132, 0, 0.7803], ["Pb", "2a", 0, 0, 0], ["F", "4i", 0.0472, 0, 0.3185], ["F", "4i", 0.4889, 0, 0.896], ["F", "8j", 0.1309, 0.1848, 0.0608]], "relaxed_in": "r²SCAN", "starting_structure": "a calculated one from the Alexandria database"}, "values": {"refractive_index_at_long_wavelengths": 1.35, "electronic_permittivity": 1.82, "refractive_index_at_589_nm": 1.36, "refractive_index_at_589_nm_by_polarisation": {"along b": 1.34, "perpendicular to the bc plane": 1.35, "along c": 1.38}, "birefringence_at_long_wavelengths": 0.036, "birefringence_at_589_nm": 0.037, "abbe_number": 65, "onset_of_direct_absorption_at_1_per_μm_eV": 6.98, "onset_above_band_gap_eV": 1.82, "onset_of_direct_absorption_at_10_per_μm_eV": 7.24, "direct_absorption_at_589_nm_per_μm": 0, "efficiency_of_an_ideal_solar_cell_0.5_μm_thick_by_direct_absorption_percent": 0.0}, "ground_state": {"method": "r²SCAN", "program": "dft", "energy_above_hull_meV_per_atom": 60, "magnetic_order": "none"}, "notes_on_the_results": {"notes": ["Every transition is moved up by 2.04 eV, which makes the least direct gap 5.17 eV, as in HSE06. That is also its band gap.", "The transition across r²SCAN's least direct gap, at the zone-boundary point k = (0.5, 0.5, −0.5), is forbidden or nearly so: its Kane energy 2|p|²/m is under 0.01 eV. No transition at that point up to 3.0 eV higher has a mean Kane energy of 1 eV.", "Direct absorption that is under 1 per μm, but can still matter in a thick piece, begins at the least direct gap of 5.17 eV.", "Some polarisation reaches 1 per μm at 5.92 eV, but from 5.98 to 6.96 eV none does, and only at 7.01 eV do they all. The first polarisation lies along b and the last at 26° from c, 90° apart. In between, the strongest absorption falls back to 0.00 per μm, at 6.15 eV.", "Up to 12 eV, the mean ε₂, smoothed by 0.1 eV, has peaks of 2.0 at 7.5 eV and 3.7 at 9.0 eV.", "A weaker band lies below the main absorption, and the onset at 1 per μm may be either's."]}, "run_times": {"this_property": ["HSE06 single point with band energies (11 atoms, 16 k-points, bands at 4 k-points): 11 s on 16 vCPUs (Intel Xeon).", "r²SCAN single point with independent-particle optics (11 atoms, 60 k-points, 100 bands, k·p interpolation between the k-points): 68 s on 4 vCPUs (Intel Xeon).", "r²SCAN single point with independent-particle optics (11 atoms, 60 k-points, 1 k-point for the optics, 24 empty bands): 25 s on 4 vCPUs (Intel Xeon).", "Together these used 9.1 vCPU-minutes."]}}